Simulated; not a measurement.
{"formula": "RbTlAl2Cl8", "space_group": "R-3", "property": "orbital make-up of the electronic states", "method": {"name": "r²SCAN+rVV10, with Löwdin's projections of the states", "program": "our DFT code", "known_error": "In our tests on 61 crystals, our DFT code and VASP agreed within 0.05 eV on a centre and 1 point on a share nine times in ten, but another choice of orbitals often changes a share by 10 to 60% of itself, and typically moves a centre by 0.1 eV, or by 0.3 for an early metal's d and 0.7 for a metal's p."}, "notes": ["Our DFT code projects the states on free atoms' orbitals, made orthogonal by Löwdin's method, and our own script averages over energy, so counts and shares are approximate.", "A shell's centre is the mean energy of the middle 80% of its filled states, over all its element's atoms, and its marks are the means around their 10% and 90% points. Its count includes its share of the bonds, so a formally empty shell has one too.", "Energies are from the valence-band top, and states are counted down to −17 eV. A shell may have gaps between its marks, so its centre is a mean and needn't be a level. Weight in a distant band can pull a mark far out, and the centre too.", "The shares of the highest filled and the lowest empty state are means over any states that are degenerate with them. Those within 0.3 eV can differ, since a flatter band nearby can outweigh that state.", "The rest of the states lies in shells that aren't named, such as most elements' outer s, or in no orbital, as between the atoms. Most metals' empty p shells aren't projected on, so their neighbours' counts and shares take in part of that weight.", "These states are calculated without spin–orbit coupling, which would split Rb 4p and Tl 6p.", "The remaining notes are on the crystal's structure and ground state.", "Without spin–orbit coupling, the gap in r²SCAN+rVV10 of a halide of Tl or Pb is typically about 10% too narrow.", "With spin–orbit coupling a gap in r²SCAN+rVV10 is usually too narrow, so it needn't be nearer the real one than the gap without."], "values": {"filled_shells": {"Rb 4p": {"electrons_per_atom": 6.0, "centre_eV": -8.58, "lower_mark_eV": -8.6, "upper_mark_eV": -8.6}, "Tl 6s": {"electrons_per_atom": 2.0, "centre_eV": -2.43, "lower_mark_eV": -3.9, "upper_mark_eV": -0.1}, "Tl 6p": {"electrons_per_atom": 0.6, "centre_eV": null, "lower_mark_eV": null, "upper_mark_eV": -1.1}, "Al 3p": {"electrons_per_atom": 1.5, "centre_eV": null, "lower_mark_eV": null, "upper_mark_eV": -2.0}, "Cl 3p": {"electrons_per_atom": 5.5, "centre_eV": -1.55, "lower_mark_eV": -3.4, "upper_mark_eV": -0.5}}, "shares_within_0.3_eV_of_the_valence_band_top_percent": {"Cl 3p": 72, "Tl 6s": 25, "Al 3p": 1, "the rest": 1}, "shares_within_0.3_eV_of_the_conduction_band_bottom_percent": {"Tl 6p": 73, "Cl 3p": 6, "Al 3p": 1, "the rest": 21}, "shares_of_the_highest_filled_state_percent": {"Cl 3p": 75, "Tl 6s": 23, "the rest": 2}, "shares_of_the_lowest_empty_state_percent": {"Tl 6p": 70, "Cl 3p": 5, "the rest": 25}}, "structure": {"cell": {"a": 6.693, "c": 26.798}, "sites": [["Rb", "3a", 0, 0, 0], ["Tl", "3b", 0, 0, 0.5], ["Al", "6c", 0, 0, 0.2588], ["Cl", "6c", 0, 0, 0.3387], ["Cl", "18f", 0.0011, 0.4094, 0.4349]], "relaxed_in": "r²SCAN+rVV10", "starting_structure": "a calculated one from the Alexandria database"}, "ground_state": {"method": "r²SCAN+rVV10", "program": "our DFT code", "energy_above_hull_meV_per_atom": 10, "magnetic_order": "none"}, "notes_on_the_results": {"notes": ["Part of Tl 6p lies far down, among the s bands, which pull its lower mark down to −14.2 eV, and can pull its centre too, which comes out at −4.11 eV, so neither is given as a value.", "Part of Al 3p lies far down, among the s bands, which pull its lower mark down to −13.9 eV, and can pull its centre too, which comes out at −7.27 eV, so neither is given as a value.", "The highest energy at which Rb 4p holds most of the states is −8.55 eV, and the next band begins 3.85 eV above that."]}, "run_times": {"this_property": ["Our DFT code, r²SCAN+rVV10 single point with density of states (12 atoms, 5×5×5 k-mesh, 10×10×10 k-mesh for the density of states): 42 s on 16 vCPUs (Intel Xeon)."]}}